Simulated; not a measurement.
{"formula": "CoBe5", "space_group": "F-43m", "property": "surface energy and work function", "of": {"face": "(1 1 0)", "termination": "half a plane of Be, with CoBe3 at 1.01 Å beneath it as cut"}, "method": {"name": "r²SCAN on a slab", "program": "dft", "known_error": "In our r²SCAN tests on four faces of Fe and Ni, work functions were 0.25 to 1.0 eV too low, and Fe's mean surface energy matched measurement; other magnets' are untested."}, "notes": ["The slab was started in the crystal's magnetic order, and no other was tried at the face.", "The surface stress is rough: in our test on one face of a metal, it went from 0.8 to 1.9 N/m with the mesh and the thickness.", "The cut leaves half of one plane on each side, and a face that ends in a whole plane can have very different values.", "The cut breaks 59.6 Be–Be (2.05 to 2.39 Å) and 34.1 Co–Be (2.39 to 2.50 Å) bonds per nm², for the two new faces together.", "The slab is bare and stoichiometric. A learned potential (PET-OMat) chose its cut and starting positions, from which r²SCAN relaxed it. A reconstruction may have been missed, and no other thickness was tried.", "The remaining notes are on the crystal's structure and ground state.", "r²SCAN puts the magnetic metals Cr, Fe and Co too low in energy beside many of their compounds, so one that has been made can seem unstable, most of all where that element is among its competing phases."], "caution": "Some of these results are doubtful; see the notes after them.", "values": {"surface_energy_J_per_m2": 2.49, "work_function_eV": 4.57, "tensile_surface_stress_averaged_over_directions_N_per_m": 0.8, "outer_atoms_move_out_from_slab_middle_A": {"Be": -0.13}}, "structure": {"cell": {"a": 5.763}, "sites": [["Co", "4a", 0, 0, 0], ["Be", "4c", 0.25, 0.25, 0.25], ["Be", "16e", 0.6257, 0.6257, 0.6257]], "relaxed_in": "r²SCAN", "starting_structure": "a calculated one from the Materials Project", "slab": {"atoms": 30, "thickness_A": 10.2, "surface_cell": {"a": 4.07, "b": 5.76, "gamma": 90.0}}}, "ground_state": {"method": "r²SCAN", "program": "dft", "energy_above_hull_meV_per_atom": 10, "magnetic_order": "ferromagnetic", "kind_of_order_is_decided_in_this_method": false}, "notes_on_the_results": {"notes": ["Those differ slightly, which adds to the error of any difference between the runs, and can by itself fail a check.", "Another cut of this face gives 2.4 J/m², as the mean of its two sides.", "The remaining notes are on the crystal's structure and ground state.", "The magnetic order is undecided, since the lowest states are too close to rank with confidence. DFT often gives a metal weak moments that the real one lacks, so this one's may not be real."]}, "run_times": {"this_property": ["The learned potential PET-OMat, first guess at the structure, which DFT may not use (6 atoms): 7 s on 4 vCPUs (AMD EPYC).", "The learned potential PET-OMat, screening and relaxations of candidate slabs, 3 runs (at most 96 atoms): from 64 s (1 face) to 3.7 min (7 faces) on 16 vCPUs (AMD EPYC), summing to 6.0 min.", "r²SCAN relaxation in a fixed cell, 5 runs (spin-polarised, cell with vacuum): from 28 s (24 atoms, 81 k-points, 5 steps) to 57 s (48 atoms, 45 k-points, 5 steps) on 16 vCPUs (AMD EPYC), summing to 3.2 min.", "r²SCAN single point, 8 runs (spin-polarised): from 20 s (24 atoms, 196 k-points, cell with vacuum) to 76 s (48 atoms, 98 k-points, cell with vacuum) on 16 vCPUs (AMD EPYC), summing to 7.0 min.", "r²SCAN single point, 3 runs (6 atoms, spin-polarised): from 80 s (3,920 k-points) to 2.8 min (4,480 k-points) on 4 vCPUs (Intel Xeon), summing to 5.6 min.", "r²SCAN relaxation in a fixed cell (30 atoms, 63 k-points, spin-polarised, cell with vacuum, 5 steps): 4.0 min on 16 vCPUs (AMD EPYC).", "Together these used 5.7 vCPU-hours.", "These runs were for 6 cuts of its faces together."]}}